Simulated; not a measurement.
{"formula": "OsPS", "space_group": "P2_1/c", "property": "Mössbauer parameters", "of": {"nucleus": "189Os"}, "method": {"name": "r²SCAN", "program": "dft", "known_error": "These runs use's own PAW data, which differ from the ground state's."}, "notes": ["The parameters are for atoms at rest. Velocities are for the γ ray of 36.2 keV. The coupling is eQVzz, for the ground level's tabulated quadrupole moment Q of +860 mb (Stone, IAEA, INDC(NDS)-0833, 2021).", "The isomer shift is against a source of ¹⁸⁹Ir, from the density at the nucleus by a straight line that is fitted to the measured shifts of 5 sites. So few sites, none of them in an alloy, make the known error itself unsure, and three of them are complex ions, which we calculated in salts of our own choice. We haven't compared this nucleus's calculated couplings with measured ones.", "Spin–orbit coupling is left out, which can move the gradients at and beside Os. In our tests it moved some heavy elements' by next to nothing, and Bi's in Bi₂Se₃ by over half."], "caution": "The crystal's structure or ground state is in some doubt; see the notes after the results.", "structure": {"cell": {"a": 5.775, "b": 5.779, "c": 5.84, "beta": 110.77}, "sites": [["Os", "4e", 0.2267, 0.0027, 0.2078], ["P", "4e", 0.3496, 0.1229, 0.626], ["S", "4e", 0.1632, 0.6225, 0.309]], "relaxed_in": "r²SCAN", "starting_structure": "a calculated one from the Materials Project"}, "values": {"sites": {"Os": {"isomer_shift_mm_per_s": 0.26, "quadrupole_coupling_mm_per_s": -13.89, "Vzz_1e21_V_per_m2": -19.5, "asymmetry": 0.11, "Vzz_axis": "along its bonds to P and S"}}}, "ground_state": {"method": "r²SCAN", "program": "dft", "energy_above_hull_meV_per_atom": 74, "magnetic_order": "none"}, "notes_on_the_results": {"notes": ["By Löwdin's projections in the DFT code, Os's d orbitals hold 7.09 electrons, and dxy + dx²−y² − (dxz + dyz)/2 − dz² is −0.29, with z along the axis of Vzz. These counts move charge from anions to cations, so they compare only between sites with like neighbours, and to about 0.03 electron. A positive imbalance makes Vzz more positive, but uneven p orbitals, which aren't counted, often outweigh it.", "The remaining notes are on the crystal's structure and ground state.", "The crystal lies 74 meV per atom above another structure of this formula, one from our own calculations in space group P2_1/c too but with its atoms arranged differently.", "At its size, the gap in r²SCAN is typically 20 to 40% too narrow, by our tests, and can be under half the real one."]}, "run_times": {"this_property": ["r²SCAN single point with electric field gradients (12 atoms, 240 k-points): 40 s on 4 vCPUs (Intel Xeon).", "r²SCAN single point (12 atoms, 240 k-points): 24 s on 4 vCPUs (AMD EPYC).", "Together these used 4.3 vCPU-minutes."]}}